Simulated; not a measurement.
{"formula": "In2GaF5", "space_group": "C2/c", "property": "doping limits", "method": {"name": "r²SCAN+rVV10 supercells of the charged native defects, at one k-point, corrected for their size, and set against HSE06's band edges", "program": "VASP 6.6.1, with our DFT code for the band edges and the permittivity, and pydefect 0.10.1 for the correction", "known_error": "Where two crystals' limits differed by 0.75 eV or more, the one with the lower value had reached the higher measured carrier density in 26 of 26 p-type pairs, mostly against three oxides, and 36 of 47 n-type ones, and in wide gaps the limits can be too hopeful by 0.7 eV or more."}, "notes": ["The limits are from vacancies of In, Ga and F; interstitial In, Ga and F; the antisites F on Ga, F on In, Ga on F, Ga on In, In on F and In on Ga. Net charges are in brackets, with any spin. With its electrons paired, each is taken at its usual charges, or, if it has none, at growing charges of both signs, up to one that is too great for it, and beyond 4 only as far as its ions' full charges lead. Unpaired electrons are tried where one of those states has a level for them. A listed state needn't be the defect's stable one anywhere in the gap, and at a high charge may include carriers that the host traps beside it. The supercell has 80 atoms, and its images lie 10.8 Å apart. There, at one mean-value k-point, away from Γ, VASP relaxed 105 defect structures with PBEsol, and then, with r²SCAN+rVV10, each defect's best at each charge that it held. A relaxation stops, often at its first step in the second functional, once it is predicted to gain under 4 meV more in the first or 8 meV in the second, and that gain is counted. One that runs out of steps may have up to 50 meV left. The size correction (after Kumagai and Oba) uses a static permittivity of 12 to 40 by axis.", "A limit is the Fermi level at which the first of these native defects costs nothing, and says nothing of whether a dopant dissolves or is shallow. The growth may be as rich in F as the element is at 0 K, and isn't limited by the hot gas.", "The remaining notes are on the crystal's structure and ground state.", "The gap of a halide in r²SCAN+rVV10 is typically 25 to 35% too narrow, by our tests."], "caution": "The crystal's structure or ground state is in some doubt; see the notes after the results.", "structure": {"cell": {"a": 17.785, "b": 4.967, "c": 7.229, "beta": 123.61}, "sites": [["In", "8f", 0.1591, 0.5361, 0.5122], ["Ga", "4a", 0, 0, 0], ["F", "4e", 0, 0.8447, 0.25], ["F", "8f", 0.062, 0.3107, 0.1622], ["F", "8f", 0.111, 0.1574, 0.6039]], "relaxed_in": "r²SCAN+rVV10", "starting_structure": "a calculated one from the Alexandria database"}, "values": {"host_band_gap_eV": 2.91, "p_type_limit_above_valence_band_eV": null, "n_type_limit_below_conduction_band_eV": null, "growth_for_these_limits": "the only one that competing phases leave"}, "ground_state": {"method": "r²SCAN+rVV10", "program": "our DFT code", "energy_above_hull_meV_per_atom": 35, "magnetic_order": "none"}, "notes_on_the_results": {"notes": ["Aligned by the mean electrostatic potential, HSE06's valence-band top lies 0.22 eV below r²SCAN+rVV10's, and its conduction-band bottom 0.29 eV above r²SCAN+rVV10's, whose gap is 2.39 eV with the supercell's settings. HSE06 can make a gap this wide too narrow, and both limits too hopeful. In our tests the limits were up to 0.7 eV too hopeful in main-group oxides and nitrides, and the gaps fell shortest in salts, while those of titanates and a tantalate were about right. The chemical potentials are bounded by the crystal's competing phases, calculated in our DFT code with r²SCAN+rVV10 at 0 K. Any lower form of its own formula is ignored. These energies put the crystal 35 meV per atom above its competing phases of other formulas, so it is taken as level with them, which narrows the chemical potentials' range or fixes them.", "p-type limit: not settled, since the whole cell rearranged around one form of Ga on F (4+), one form of In on F (4+) and one form of In on F (3+, spin 1/2), which might pin first. The structures that did settle put it at 0.93 eV or more, counted from the valence-band top into the gap. With the Fermi level at that value, interstitial In (+) costs nothing. This is with chemical potentials, counted from the elements at 0 K, of 0.00 eV for In, −0.39 eV for Ga and −3.79 eV for F, in equilibrium with elemental In, solid GaF₃ from the Materials Project and solid InGaF₆ from Alexandria.", "In that growth, with the Fermi level at the valence-band top, the formation energies, in the order in which the donors would pin it, are −0.93 eV for interstitial In (+), −2.47 eV for interstitial In (3+), −1.61 eV for interstitial In (2+, spin 1/2), −1.56 eV for In on F (2+), −2.94 eV for In on F (4+), −1.97 eV for In on F (3+, spin 1/2), −0.53 eV for the F vacancy (+), −2.10 eV for Ga on F (4+), −1.55 eV for interstitial Ga (3+), −0.95 eV for Ga on F (2+), −0.74 eV for interstitial Ga (2+, spin 1/2), −1.04 eV for Ga on F (3+, spin 1/2), −0.28 eV for interstitial Ga (+), −0.34 eV for Ga on In (2+), −0.17 eV for In on F (+, spin 1/2), 0.56 eV for Ga on F (+, spin 1/2), 0.62 eV for Ga on In (+, spin 1/2) and 2.38 eV for interstitial F (+). For a lower form of interstitial F (+), F on Ga (2+), F on Ga (4+), F on In (2+) and F on In (4+) there is only a rough estimate from PBEsol, by which each would pin the Fermi level later. Interstitial In (+) has 3 F at 2.31 to 2.67 Å, and one In atom has moved 1.1 Å away from it.", "n-type limit: not settled, since the whole cell rearranged around the Ga vacancy (3−), F on Ga (2−), F on Ga (4−) and In on Ga (2−), which might pin first. The structures that did settle put it at 1.03 eV or more, counted from the conduction-band bottom into the gap. With the Fermi level at that value, interstitial F (−) costs nothing. This is in the same growth. The limit depends on how stable solid InGaF₆ really is, for which only a predicted structure was used.", "In that growth, with the Fermi level at the conduction-band bottom, the formation energies, in the order in which the acceptors would pin it, are −1.03 eV for interstitial F (−), −1.87 eV for F on In (2−), −0.93 eV for the In vacancy (−), −0.22 eV for the F vacancy (−), 0.69 eV for Ga on F (2−) and 1.40 eV for Ga on F (−, spin 1/2). For F on In (4−), F on In (−), a lower form of Ga on F (2−), Ga on F (4−), Ga on F (3−), In on F (2−) and In on F (4−) there is only a rough estimate from PBEsol, by which each would pin the Fermi level later. Interstitial F (−) has 3 In at 2.27 to 2.44 Å and 1 F at 2.74 Å.", "A hole or an electron in a wide orbital that is made of a band's own states is taken to move with that band's edge from r²SCAN to HSE06. The formation energies above include that change, which is 0.45 eV for interstitial F (+).", "The remaining notes are on the crystal's structure and ground state.", "The crystal's relaxation moved far from the starting structure."]}, "run_times": {"this_property": ["Our DFT code, r²SCAN single point (16 atoms, 50 k-points): 10 s on 4 vCPUs (AMD EPYC).", "Our DFT code, r²SCAN single point (16 atoms, 160 k-points): 9 s on 16 vCPUs (AMD EPYC).", "Our DFT code, r²SCAN single point with band energies (16 atoms, 50 k-points, bands at 102 k-points): 12 s on 16 vCPUs (AMD EPYC).", "Our DFT code, r²SCAN single point with band energies, 2 runs (16 atoms, 50 k-points): 13 s (bands at 17 k-points) and 16 s (bands at 31 k-points) on 4 vCPUs (AMD EPYC).", "Our DFT code, HSE06 single point with band energies (16 atoms, 50 k-points, bands at 4 k-points): 2.8 min on 16 vCPUs (AMD EPYC).", "Our DFT code, r²SCAN single point with band energies (16 atoms, 72 k-points, bands at 4 k-points): 13 s on 4 vCPUs (AMD EPYC).", "Our DFT code, r²SCAN DFPT Γ-point phonons, permittivity and Born charges with their ground state (16 atoms, 72 k-points, further k-points of its own for the field's response): 65 s on 16 vCPUs (AMD EPYC).", "pydefect, finite-size charge corrections, 129 runs: 2 to 5 s each on 4 vCPUs, summing to 6.2 min.", "Our DFT code, r²SCAN DFPT permittivity and Born charges with their ground state (16 atoms, 72 k-points, further k-points of its own for the field's response): 32 s on 16 vCPUs (AMD EPYC).", "Our DFT code, RPA@r²SCAN dielectric matrix at one q-point with its ground state (16 atoms, 4 k-points, 1,109 empty bands, 150 eV screening cutoff): 24 s on 16 vCPUs (AMD EPYC).", "Our DFT code, DD-RSH-CAM single point (16 atoms, 50 k-points): 2.5 min on 16 vCPUs (AMD EPYC).", "Our DFT code, DD-RSH-CAM's screened stand-in single point with band energies (16 atoms, 50 k-points, bands at 4 k-points): 2.3 min on 16 vCPUs (AMD EPYC).", "Its runs, timed or not, include those on the perfect crystal, and any on an element, but not those behind its hull of competing phases."]}}